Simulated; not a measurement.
{"formula": "KBPO4F", "space_group": "Cc", "property": "electronic permittivity and Born charges", "method": {"name": "HSE06 perturbation theory, with the ions held, on the structure from r²SCAN", "program": "our DFT code", "known_error": "In our tests of HSE06 on 19 crystals without moments, the electronic permittivity was typically 2% from the measured one, and at worst 35% too low."}, "notes": ["The indices and the reflectance, at normal incidence, hold well below the gap and above the vibrations, and the polarisability is by Clausius and Mossotti's relation. A single permittivity is a mean over directions, and the single index and the reflectance follow from the mean electronic permittivity. The principal indices are listed lowest first, and the birefringence is their spread.", "Tensors have x along a and y in the plane of a and b, and a Born tensor is that of the atom at its site's listed position, with a row for each direction of the field. An element's sites are numbered in the structure's order.", "The structure's stability wasn't tested in HSE06.", "The remaining notes are on the crystal's structure and ground state.", "The gap in r²SCAN is typically 20 to 30% too narrow, by our tests."], "structure": {"cell": {"a": 4.303, "b": 7.906, "c": 12.104, "beta": 90.33}, "sites": [["K", "4a", 0, 0.1511, 0], ["B", "4a", 0.096, 0.1602, 0.6992], ["P", "4a", 0.089, 0.4832, 0.7798], ["O", "4a", 0.2401, 0.3203, 0.7312], ["O", "4a", 0.3383, 0.0315, 0.6915], ["O", "4a", 0.3538, 0.3824, 0.2774], ["O", "4a", 0.4724, 0.0308, 0.3946], ["F", "4a", 0.4706, 0.3261, 0.0907]], "relaxed_in": "r²SCAN", "starting_structure": "a calculated one from the Materials Cloud three-dimensional crystals database, as copied in the data set Massive Atomic Diversity"}, "values": {"electronic_permittivity": 2.21, "refractive_index": 1.49, "principal_refractive_indices": [1.468, 1.492, 1.497], "birefringence": 0.029, "reflectance_below_the_gap": 0.038, "electronic_polarisability_Å3_per_formula_unit": 7.06, "electronic_permittivity_tensor": [[2.23, 0, -0.01], [0, 2.24, 0], [-0.01, 0, 2.16]], "born_charges_e": [{"site": "K", "mean": 1.22, "tensor": [[1.13, -0.01, 0.02], [0, 1.16, 0.01], [0.02, 0.01, 1.37]]}, {"site": "B", "mean": 2.55, "tensor": [[2.73, -0.29, -0.39], [0.28, 2.83, -0.05], [0.17, -0.04, 2.11]]}, {"site": "P", "mean": 3.4, "tensor": [[3.64, 0.3, 0.27], [-0.18, 3.61, 0.01], [-0.17, 0.02, 2.97]]}, {"site": "O1", "mean": -1.61, "tensor": [[-1.17, 0.04, 0.14], [0.04, -2.61, -0.6], [0.1, -0.44, -1.04]]}, {"site": "O2", "mean": -1.61, "tensor": [[-2.09, 0.72, -0.51], [0.66, -1.5, 0.24], [-0.39, 0.18, -1.23]]}, {"site": "O3", "mean": -1.62, "tensor": [[-2.2, 0.8, 0.49], [0.8, -1.55, -0.25], [0.34, -0.17, -1.12]]}, {"site": "O4", "mean": -1.35, "tensor": [[-1.21, 0.02, 0.17], [-0.02, -1.16, -0.06], [0.22, -0.04, -1.69]]}, {"site": "F", "mean": -0.99, "tensor": [[-0.83, -0.06, -0.17], [0.02, -0.77, -0.06], [-0.3, -0.07, -1.36]]}]}, "ground_state": {"method": "r²SCAN", "program": "our DFT code", "energy_above_hull_meV_per_atom": 0, "magnetic_order": "none"}, "notes_on_the_results": {"notes": ["The remaining notes are on the crystal's structure and ground state.", "An estimate puts this formula's other structure higher. It rests on a stored DFT result in VASP's r²SCAN, shifted by a fit to the scale of our DFT code's r²SCAN. Only the shift depends on a structure that a learned potential relaxed."]}, "run_times": {"this_property": ["Our DFT code, HSE06 single point (16 atoms, 12 k-points): 12 s on 16 vCPUs (AMD EPYC).", "Our DFT code, HSE06 DFPT permittivity and Born charges with their ground state (16 atoms, 12 k-points, further k-points of its own for the field's response): 33 s on 16 vCPUs (AMD EPYC).", "Together these used 12 vCPU-minutes."]}}